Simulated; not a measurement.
{"formula": "YbAgGe", "space_group": "P-62m", "property": "a calculation that gave no result", "of": {"calculation": "small strains"}, "method": {"name": "small strains, for the crystal as relaxed in r²SCAN", "program": "The DFT code for the ground state"}, "notes": ["The remaining notes are on the crystal's structure and ground state.", "r²SCAN binds trivalent Yb too weakly, by about 0.6 eV for each Yb atom beyond its usual error, and divalent YbCl₂ by 0.4, in our tests against measurement. It also puts Yb's filled 4f levels too high, which narrows the gap of a compound of divalent Yb or closes it."], "caution": "The crystal's structure or ground state is in some doubt; see the notes after the results.", "structure": {"cell": {"a": 7.108, "c": 4.239}, "sites": [["Yb", "3f", 0.4215, 0, 0], ["Ag", "3g", 0.7535, 0, 0.5], ["Ge", "1a", 0, 0, 0], ["Ge", "2d", "1/3", "2/3", 0.5]], "relaxed_in": "r²SCAN", "starting_structure": "a measured one from the Crystallography Open Database"}, "ground_state": {"method": "r²SCAN", "program": "dft", "energy_above_hull_meV_per_atom": 0, "magnetic_order": "ferromagnetic", "kind_of_order_is_decided_in_this_method": false}, "notes_on_the_results": {"notes": ["A strained cell's electrons did not reach self-consistency.", "The remaining notes are on the crystal's structure and ground state.", "The magnetic order is undecided, since the lowest states are too close to rank with confidence. DFT often gives a metal weak moments that the real one lacks, so this one's may not be real.", "Spin–orbit coupling takes the ground state's density of states at the Fermi level from 1.73 to 2.12 per eV per atom. So large a change may come from a sharp peak, and is then unreliable.", "Spin–orbit coupling takes the ground state's largest spin moment from 0.39 to 0.24 μB."]}, "run_times": {"this_calculation": ["r²SCAN relaxation in a fixed cell for the elastic constants, 3 runs (9 atoms, 1,600 k-points, spin-polarised): from 5.7 min to 7.9 min (both of those: 3 steps) on 16 vCPUs (AMD EPYC), summing to 20 min.", "r²SCAN relaxation in a fixed cell for the elastic constants, with its SCF unconverged, 4 runs (9 atoms, 1,600 k-points, spin-polarised): 17 to 51 min each on 16 vCPUs (AMD EPYC), summing to 2.1 h.", "Together these used 39 vCPU-hours."]}}